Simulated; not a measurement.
{"formula": "SrLaAu2", "space_group": "Amm2", "property": "orbital make-up of the electronic states", "method": {"name": "r²SCAN, with Löwdin's projections of the states", "program": "our DFT code", "known_error": "In our tests on 61 crystals, our DFT code and VASP agreed within 0.05 eV on a centre and 1 point on a share nine times in ten, but another choice of orbitals often changes a share by 10 to 60% of itself, and typically moves a centre by 0.1 eV, or by 0.3 for an early metal's d and 0.7 for a metal's p."}, "notes": ["Our DFT code projects the states on free atoms' orbitals, made orthogonal by Löwdin's method, and our own script averages over energy, so counts and shares are approximate.", "A shell's centre is the mean energy of the middle 80% of its filled states, over all its element's atoms, and its marks are the means around their 10% and 90% points. Its count includes its share of the bonds, so a formally empty shell has one too.", "Energies are from the Fermi level, and states are counted down to −12 eV, or −17 for La 5d. A shell may have gaps between its marks, so its centre is a mean and needn't be a level. Weight in a distant band can pull a mark far out, and the centre too.", "Densities of states are of both spins, and are converged to about 5%, except beside narrow peaks and in dips. Those at the Fermi level are averaged over about 0.1 eV, so beside a steep edge they take in its tail.", "The rest of the states lies in shells that aren't named, such as most elements' outer s, or in no orbital, as between the atoms. Most metals' empty p shells aren't projected on, so their neighbours' counts and shares take in part of that weight.", "The empty d shell of Sr is projected on for the shares, and not for the counts.", "The d shells of Sr and La are wide enough to take in part of the neighbours' states, so their weight in the filled states and at the Fermi level can be too high.", "The f shell of La is empty in the free atom, so its count is mixed in from other states, and its weight in the filled states and at the Fermi level depends much on the projection.", "These states are calculated without spin–orbit coupling, which would split Au 5d."], "caution": "The crystal's structure or ground state is in some doubt; see the notes after the results.", "structure": {"cell": {"a": 4.868, "b": 4.095, "c": 11.373}, "sites": [["Sr", "2a", 0, 0, 0], ["La", "2b", 0.5, 0, 0.2703], ["Au", "2a", 0, 0, 0.7235], ["Au", "2b", 0.5, 0, 0.5551]], "relaxed_in": "r²SCAN", "starting_structure": "a calculated one from the Alexandria database"}, "values": {"filled_shells": {"La 5d": {"electrons_per_atom": 2.3, "centre_eV": -2.15, "lower_mark_eV": -5.4, "upper_mark_eV": -0.2}, "La 4f": {"electrons_per_atom": 0.2, "centre_eV": -2.32, "lower_mark_eV": -5.3, "upper_mark_eV": -0.1}, "Au 5d": {"electrons_per_atom": 9.7, "centre_eV": -4.84, "lower_mark_eV": -5.5, "upper_mark_eV": -4.1}}, "states_at_the_fermi_level_per_eV_per_atom": 0.66, "mean_states_per_eV_per_atom_in_ranges_from_the_fermi_level": {"−1.5 to 0 eV": 0.48, "−0.3 to 0 eV": 0.68, "0 to 0.3 eV": 0.74, "0 to 1.5 eV": 0.96}, "shares_at_the_fermi_level_percent": {"La 5d": 43, "Sr 4d": 21, "La 4f": 5, "Au 5d": 3, "the rest": 28}, "states_at_the_fermi_level_per_eV_per_atom_of_its_element": {"Sr 4d": 0.54, "La 5d": 1.14, "La 4f": 0.13, "Au 5d": 0.041}}, "ground_state": {"method": "r²SCAN", "program": "our DFT code", "energy_above_hull_meV_per_atom": 23, "magnetic_order": "none"}, "notes_on_the_results": {"notes": ["Within 1.5 eV of the Fermi level the density of states, per eV and atom and averaged over about 0.1 eV, is highest (1.98) at the upper end of that range. Within 1.5 eV of the Fermi level it is lowest (0.13) at the lower end of that range.", "The remaining notes are on the crystal's structure and ground state.", "Learned potentials relaxed some other structures of this formula and put them higher, and DFT didn't calculate them, so one may still be lower."]}, "run_times": {"this_property": ["Our DFT code, r²SCAN single point with density of states, 2 runs (4 atoms, 567 k-points, 4,046-point k-mesh for the density of states): 25 to 32 s each on 16 vCPUs (AMD EPYC).", "Of these, the runs added for the analysis of the shells (methods run: r²SCAN) used 8.5 vCPU-minutes.", "Of these, the runs added for the analysis of the Fermi level (methods run: r²SCAN) used 6.7 vCPU-minutes.", "A calculation may also rest on runs that weren't added for it."]}}